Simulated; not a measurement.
{"formula": "CoNi7", "space_group": "Fm-3m", "property": "Bader charges", "method": {"name": "r²SCAN, with Bader's analysis of the density", "program": "our DFT code", "known_error": "In our tests on over 100 crystals, our DFT code's and VASP's mean charges of an element differed by 0.01 e in the median, and by about 0.3 e at most, in perchlorates, where our DFT code's match a calculation with all the electrons."}, "notes": ["A Bader charge is not an oxidation state: in a salt it's usually smaller, and in an alloy it also counts how the atoms share the space.", "Our own script averages the atoms' charges, and gives any maximum of the density on a bond between two like atoms of a non-metal or metalloid to those atoms.", "Electrons between the atoms, as in an electride, count as an atom's unless the density has a maximum there.", "The remaining notes are on the crystal's structure and ground state.", "r²SCAN puts the magnetic metals Cr, Fe and Co too low in energy beside many of their compounds, so one that has been made can seem unstable, most of all where that element is among its competing phases.", "r²SCAN can give a metal moments that are too large, or that the real one lacks, and can choose the wrong order."], "values": {"mean_charges_e": {"Co": 0.21, "Ni": -0.03}, "mean_basin_volumes_Å3": {"Co": 10.3, "Ni": 10.6}}, "structure": {"cell": {"a": 6.967}, "sites": [["Co", "4a", 0, 0, 0], ["Ni", "4b", 0.5, 0.5, 0.5], ["Ni", "24d", 0, 0.25, 0.25]], "relaxed_in": "r²SCAN", "starting_structure": "a calculated one from the Alexandria database"}, "ground_state": {"method": "r²SCAN", "program": "our DFT code", "energy_above_hull_meV_per_atom": 11, "magnetic_order": "ferromagnetic"}, "run_times": {"this_property": ["Our DFT code, r²SCAN single point with Bader charges (8 atoms, 1,024 k-points, spin-polarised): 3.3 min on 4 vCPUs (AMD EPYC)."]}}